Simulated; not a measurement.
{"formula": "LiSrAmTeO6", "space_group": "Pc", "property": "electric field gradients and quadrupole couplings", "method": {"name": "r²SCAN", "program": "dft", "known_error": "In our tests on 74 crystals, none a known magnet or with a U, 83 quadrupole couplings lay typically 10% from the measured ones, but small ones can be far off, and in four salts with nearly degenerate d orbitals Fe's Mössbauer splittings were mostly 1.6 to 3 times too large."}, "notes": ["The gradients are for atoms at rest. Vzz is the tensor's principal value of largest size. A coupling is the size of eQVzz/h, for the isotope's tabulated quadrupole moment Q (Stone, IAEA, INDC(NDS)-0833, 2021). A site's number counts its element's sites in the structure's order.", "Spin–orbit coupling is left out, which can move the gradients at and beside Am and Te. In our tests it moved some heavy elements' by next to nothing, and Bi's in Bi₂Se₃ by over half.", "The gradients are those of the magnetic state, whose order, uneven filling of the orbitals or slight distortion can give a site a gradient or an asymmetry that the structure's symmetry forbids. Where it makes a site's atoms differ, the largest is given. An NQR line leaves out the hyperfine field of that order, which would split it.", "The remaining notes are on the crystal's structure and ground state.", "Nearly all the compounds of Am from which the hull is built are copies of like elements' compounds, so a missing competing phase is likelier than usual.", "A partly filled 5f shell has several states in r²SCAN, and a calculation can end in one that is up to 0.1 eV per atom above the lowest, with another gap and another ranking of the magnetic orders. In our tests against measurement, r²SCAN bound trivalent americium too weakly, by about 0.8 eV for each Am atom, and tetravalent by 0.4. So it can make americium divalent where it really isn't.", "The ground state's moments on americium are the spins alone, without the orbital moments that spin–orbit coupling brings. In trivalent americium, the usual kind, the orbital moment cancels the spin, so americium may really have no moment.", "r²SCAN puts the filled 5f levels of americium too high and the empty ones too low, so the real gap may be much wider than r²SCAN's, as it was by 1.5 to 2 eV in our tests of three dioxides.", "The ground state's two gaps alone don't show whether spin–orbit coupling has inverted the bands.", "With spin–orbit coupling a gap in r²SCAN is usually too narrow, unless the bands are inverted, so it needn't be nearer the real one than the gap without.", "r²SCAN can choose the wrong magnetic order, or give one to a crystal that really has none."], "values": {"sites": {"Li": {"Vzz_1e21_V_per_m2": -0.032, "asymmetry": 0.45, "Vzz_axis": "at 25° to its shortest bond (to O)", "isotope": "7Li", "quadrupole_coupling_size_MHz": 0.031, "highest_NQR_line_MHz": 0.016}, "Sr": {"Vzz_1e21_V_per_m2": 5.63, "asymmetry": 0.6, "isotope": "87Sr", "quadrupole_coupling_size_MHz": 41.5, "highest_NQR_line_MHz": 6.72}, "Am": {"Vzz_1e21_V_per_m2": null}, "Te": {"Vzz_1e21_V_per_m2": 0.9, "asymmetry": 0.35}, "O1": {"Vzz_1e21_V_per_m2": 9.7, "asymmetry": 0.05, "isotope": "17O", "quadrupole_coupling_size_MHz": 6.01, "highest_NQR_line_MHz": 1.8}, "O2": {"Vzz_1e21_V_per_m2": 9.23, "asymmetry": 0.58, "isotope": "17O", "quadrupole_coupling_size_MHz": 5.72, "highest_NQR_line_MHz": 1.62}, "O3": {"Vzz_1e21_V_per_m2": 9.26, "asymmetry": 0.23, "isotope": "17O", "quadrupole_coupling_size_MHz": 5.73, "highest_NQR_line_MHz": 1.7}, "O4": {"Vzz_1e21_V_per_m2": 9.38, "asymmetry": 0.35, "isotope": "17O", "quadrupole_coupling_size_MHz": 5.8, "highest_NQR_line_MHz": 1.7}, "O5": {"Vzz_1e21_V_per_m2": 10.1, "asymmetry": 0.17, "isotope": "17O", "quadrupole_coupling_size_MHz": 6.28, "highest_NQR_line_MHz": 1.87}, "O6": {"Vzz_1e21_V_per_m2": 9.14, "asymmetry": 0.54, "isotope": "17O", "quadrupole_coupling_size_MHz": 5.66, "highest_NQR_line_MHz": 1.61}}}, "structure": {"cell": {"a": 5.57, "b": 5.661, "c": 9.633, "beta": 125.04}, "sites": [["Li", "2a", 0, 0.2424, 0], ["Sr", "2a", 0.2446, 0.2176, 0.7507], ["Am", "2a", 0.7561, 0.2983, 0.2538], ["Te", "2a", 0.4996, 0.2455, 0.5], ["O", "2a", 0.1714, 0.0642, 0.4582], ["O", "2a", 0.2713, 0.4777, 0.9677], ["O", "2a", 0.3455, 0.23, 0.2619], ["O", "2a", 0.6827, 0.2737, 0.7394], ["O", "2a", 0.7196, 0.0413, 0.0424], ["O", "2a", 0.8047, 0.4422, 0.5251]], "relaxed_in": "r²SCAN", "starting_structure": "a guess, made by putting other elements into another crystal's structure, with its cell estimated from like compounds, by learned potentials and a fit to DFT's volumes"}, "ground_state": {"method": "r²SCAN", "program": "dft", "energy_above_hull_meV_per_atom": 19, "magnetic_order": "ferromagnetic"}, "notes_on_the_results": {"notes": ["In 10²¹ V/m², Vzz comes out as −31.7 (asymmetry 0.53) at Am. That isn't given as a value, since the f shell may be partly filled, and this calculation can't be relied on for which of its orbitals are filled."]}, "run_times": {"this_property": ["r²SCAN single point with electric field gradients (20 atoms, 192 k-points, spin-polarised): 1.9 min on 16 vCPUs (Intel Xeon)."]}}